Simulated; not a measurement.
{"formula": "RbAuS", "space_group": "Cmcm", "property": "band gap", "method": {"name": "HSE06, without phonons or spin–orbit coupling, but for the values that name the coupling", "program": "dft", "known_error": "In our tests on 150 semiconductors to which it gave 1 to 4 eV, HSE06 missed the measured gap by 0.3 eV on average, and was up to about 1 eV too narrow in ionic ones."}, "notes": ["HSE06's band edges were sought on its k-mesh, at points where the ground state's bands lie at or near their edges, and where its own levels pointed to a narrower gap. So a place that symmetry doesn't fix is usually taken from those bands, and is only rough.", "The change that spin–orbit coupling makes to the gap is from HSE06 made self-consistent with it.", "In our tests on 16 gaps under 4 eV, HSE06 with the coupling was 0.2 eV narrower than measured on average, and it can be 1 eV narrower in an ionic crystal.", "Coordinates of k are in the reciprocal axes of the conventional cell."], "caution": "The crystal's structure or ground state is in some doubt; see the notes after the results.", "structure": {"cell": {"a": 6.546, "b": 8.118, "c": 6.503}, "sites": [["Rb", "4c", 0, 0.3756, 0.25], ["Au", "4a", 0, 0, 0], ["S", "4c", 0, 0.7962, 0.25]], "relaxed_in": "r²SCAN+rVV10", "starting_structure": "a calculated one from the Alexandria database"}, "values": {"band_gap_eV": 2.87, "gap_type": "indirect", "valence_top_at": "zone-boundary point k = (0, 1, 0)", "conduction_bottom_at": "near k = (0, 0.11, 0)", "least_direct_gap_eV": 3.15, "least_direct_gap_at": "near k = (0, 0.11, 0)", "band_gap_with_spin_orbit_eV": 2.73, "least_direct_gap_with_spin_orbit_eV": 3.0}, "ground_state": {"method": "r²SCAN+rVV10", "program": "dft", "energy_above_hull_meV_per_atom": 0, "band_gap_eV": 2.27, "band_gap_with_spin_orbit_eV": 2.12, "magnetic_order": "none"}, "notes_on_the_results": {"notes": ["The remaining notes are on the crystal's structure and ground state.", "The crystal's relaxation moved far from the starting structure.", "Learned potentials relaxed some other structures of this formula and put them higher, and DFT didn't calculate them, so one may still be lower."]}, "run_times": {"this_property": ["HSE06 single point with band energies, 2 runs (6 atoms, bands at 2 k-points): 10 s (36 k-points) and 20 s (64 k-points) on 16 vCPUs (Intel Xeon).", "HSE06+SOC single point with band energies (6 atoms, 36 k-points, bands at 2 k-points): 40 s on 16 vCPUs (AMD EPYC).", "Together these used 19 vCPU-minutes."]}}